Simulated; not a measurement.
{"formula": "Sc2Zn6Si3", "space_group": "P-62m", "property": "electric field gradients and quadrupole couplings", "method": {"name": "r²SCAN", "program": "dft", "known_error": "In our tests on 74 crystals, 83 quadrupole couplings of various elements lay typically 10% from the measured ones, and within 25% four times in five, though small ones can be far off."}, "notes": ["The gradients are for atoms at rest. Vzz is the tensor's principal value of largest size. A coupling is the size of eQVzz/h, for the isotope's tabulated quadrupole moment Q (Stone, IAEA, INDC(NDS)-0833, 2021). A site's number counts its element's sites in the structure's order."], "caution": "Some of these results are doubtful; see the notes after them.", "values": {"sites": {"Sc": {"Vzz_1e21_V_per_m2": -1.24, "asymmetry": 0.0, "Vzz_axis": "along c", "isotope": "45Sc", "quadrupole_coupling_size_MHz": 6.59, "highest_NQR_line_MHz": 1.41}, "Zn1": {"Vzz_1e21_V_per_m2": -2.96, "asymmetry": 0.79, "isotope": "67Zn", "quadrupole_coupling_size_MHz": 8.74, "highest_NQR_line_MHz": 2.39}, "Zn2": {"Vzz_1e21_V_per_m2": 2.24, "asymmetry": 0.05, "isotope": "67Zn", "quadrupole_coupling_size_MHz": 6.62, "highest_NQR_line_MHz": 1.98}, "Si": {"Vzz_1e21_V_per_m2": 0.86, "asymmetry": 0.85}}}, "structure": {"cell": {"a": 7.287, "c": 3.866}, "sites": [["Sc", "2c", "1/3", "2/3", 0], ["Zn", "3f", 0.1956, 0, 0], ["Zn", "3g", 0.7082, 0, 0.5], ["Si", "3g", 0.3863, 0, 0.5]], "relaxed_in": "r²SCAN", "starting_structure": "a calculated one from the Alexandria database"}, "ground_state": {"method": "r²SCAN", "program": "dft", "energy_above_hull_meV_per_atom": 47, "magnetic_order": "none"}, "notes_on_the_results": {"notes": ["At Zn1, Zn2 and Si, a coarser mesh of k-points may change the gradient by up to a quarter, or by 0.04 × 10²¹ V/m² where it is small.", "Where the asymmetry is near 1, Vzz's sign and axis say little."]}, "run_times": {"this_property": ["r²SCAN single point with electric field gradients (11 atoms, 1,377 k-points): 9 s on 16 vCPUs (AMD EPYC).", "r²SCAN single point with electric field gradients (11 atoms, 637 k-points): 21 s on 4 vCPUs (AMD EPYC).", "Together these used 3.8 vCPU-minutes."]}}